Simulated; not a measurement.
{"formula": "Sr2Zn4GeSi3", "space_group": "P-4m2", "property": "relaxed structure and formation energy", "method": {"name": "r²SCAN", "program": "dft", "known_error": "On alloys and other crystals with few anions or none in our tests, it missed measured formation enthalpies by 0.05 eV per atom and volumes by 1.5% on average. Its competing phases and elements may have used any of our builds. Put on one zero, their energies agreed within 0.13 meV per atom in nine of ten, but about one magnetic run in fifty ended in another state."}, "notes": ["A learned potential took the relaxation's first steps, and DFT finished it. No distortion of lower symmetry was looked for, except any that an order of spins or orbitals brings, so the crystal may be unstable against one.", "The hull is built from a list of measured and predicted phases of these elements, in the same method. Most of those were relaxed by a learned potential and then loosely by DFT, which in a few left the potential's cell as it was.", "The states at the Fermi level are averaged over about 0.1 eV.", "A label such as Zn1 counts that element's sites, in the structure's order.", "Our list of phases has no other structure of this formula, so none was compared."], "structure": {"cell": {"a": 4.292, "c": 10.504}, "sites": [["Sr", "2g", 0, 0.5, 0.2467], ["Zn", "1a", 0, 0, 0], ["Zn", "1b", 0.5, 0.5, 0], ["Zn", "2g", 0, 0.5, 0.6354], ["Ge", "1c", 0.5, 0.5, 0.5], ["Si", "1d", 0, 0, 0.5], ["Si", "2g", 0, 0.5, 0.8681]], "relaxed_in": "r²SCAN", "before_relaxation": {"source": "a calculated one from the Alexandria database", "space_group": "P-4m2", "cell": {"a": 4.326, "c": 10.602}, "sites": [["Sr", "2g", 0, 0.5, 0.2478], ["Zn", "1a", 0, 0, 0], ["Zn", "1b", 0.5, 0.5, 0], ["Zn", "2g", 0, 0.5, 0.6356], ["Ge", "1c", 0.5, 0.5, 0.5], ["Si", "1d", 0, 0, 0.5], ["Si", "2g", 0, 0.5, 0.8679]]}}, "values": {"formation_energy_eV_per_atom": -0.344, "energy_above_hull_meV_per_atom": 36, "cohesive_energy_eV_per_atom": 3.08, "band_gap_eV": 0.0, "states_at_fermi_level_per_eV_per_atom": 0.18, "unenhanced_sommerfeld_coefficient_mJ_per_K2_per_mol_of_atoms": 0.42, "density_g_per_cm3": 5.09, "volume_Å3_per_atom": 19.35, "magnetic_order": "none", "dimensions_of_bonding": 3, "is_polar": false, "nearest_neighbours_Å": {"Zn–Si": 2.44, "Zn–Ge": 2.57, "Sr–Si": 3.27}, "neighbours": {"Sr": "6 Si (4 at 3.27 and 2 at 3.42 Å), 8 Zn (4 at 3.28 and 4 at 3.36 Å) and 2 Ge at 3.42 Å [1 more Si at 3.98 Å]", "Zn1 and Zn2": "4 Si at 2.55 Å, 4 Zn at 3.04 Å and 4 Sr at 3.36 Å", "Zn3": "3 Si (1 at 2.44 and 2 at 2.57 Å), 2 Ge at 2.57 Å and 4 Sr at 3.28 Å", "Ge": "4 Zn at 2.57 Å, 4 Si at 3.04 Å and 4 Sr at 3.42 Å [distorted cuboctahedron]", "Si1": "4 Zn at 2.57 Å, 4 Ge at 3.04 Å and 4 Sr at 3.42 Å [distorted cuboctahedron]", "Si2": "5 Zn (1 at 2.44 and 4 at 2.55 Å) and 4 Sr at 3.27 Å"}, "lowest_mixture_of_other_formulas": [{"formula": "SrZn2Si2", "space_group": "I4/mmm", "share_of_atoms": 0.454, "formation_energy_eV_per_atom": -0.361, "structure_is_by_analogy": true}, {"formula": "SrZnGe", "space_group": "P6_3/mmc", "share_of_atoms": 0.3, "formation_energy_eV_per_atom": -0.63, "structure_is_by_analogy": true}, {"formula": "Sr4Zn51", "space_group": "R-3", "share_of_atoms": 0.128, "formation_energy_eV_per_atom": -0.219, "structure_is_from": "the Materials Project"}, {"formula": "Si", "share_of_atoms": 0.119}], "energy_above_that_mixture_meV_per_atom": 36}, "notes_on_the_results": {"notes": ["The formation energy is relative to fcc Sr (ferromagnetic in r²SCAN, unlike the real metal; the moments lower that metal by about 8 meV per Sr atom), hcp Zn, diamond Ge and diamond Si.", "No lower state came from starting with parallel spins.", "Its electrons could fill whole bands, but these overlap the next by at least 0.85 eV."]}, "run_times": {"relaxation_and_ground_state": ["The learned potential PET-MAD, first guess at the structure, which DFT may not use (10 atoms): 9 s on 4 vCPUs (AMD EPYC).", "r²SCAN single point, 5 runs (10 atoms): from 10 s (192 k-points, light settings) to 24 s (192 k-points, spin-polarised, light settings) on 4 vCPUs (AMD EPYC), summing to 89 s.", "r²SCAN relaxation (10 atoms, 196 k-points, 5 steps): 24 s on 4 vCPUs (AMD EPYC).", "r²SCAN single point with band energies (10 atoms, 256 k-points, bands at 115 k-points): 18 s on 16 vCPUs (AMD EPYC).", "Together these used 13 vCPU-minutes."]}}